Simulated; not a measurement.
{"property": "core-level binding energies and their shifts (XPS)", "surface": "bare GaAs(110)", "species": "SiHCl3 (trichlorosilane), after a reaction on the surface. It is split into Cl2HSi (bonded to the surface's As) and Cl (bonded to the surface's Ga). Within the adsorbate 1 Si–Cl bond opened.", "structure_from": "r²SCAN+rVV10 in our DFT code relaxed it, after a search with a learned potential. That search was for the whole adsorbate and met this product on the way, so other products may lie lower, and the barrier to it wasn't calculated. In that functional it lies at -1.12 eV from the clean slab and the free adsorbate.", "series": ["Core levels of the products of the adsorption of the chlorosilanes on bare GaAs(110), changing the number of Cl"], "slab": "The slab was cut from the bulk crystal, with 5 atomic layers and a bare, relaxed back. The lowest 2 are held. Here its cell has 30 Ga, 30 As, Si, H and 3 Cl in all, on 1.35 nm², which makes 0.74 of the added species per nm².", "definition": "A binding energy is the energy that takes one electron out of that atom's core shell, with the other electrons relaxed and the nuclei held, as in the main line of an X-ray photoelectron spectrum (XPS). It counts from the clean face's vacuum level, with the substrate's own lines held where they are on the clean face, as spectra are aligned in practice. A measured spectrum counts from the sample's Fermi level, and so lies several eV lower, so it's the distances between the lines here, the substrate's included, that compare with one. A shift is this line less the other, so that a positive one is a higher binding energy. Its initial-state part is the change in the depth of the shell's Kohn–Sham level without a hole, and its final-state part is the rest, which is negative where the hole is better screened. Satellites, multiplets and vibrations are left out.", "method": "Plane-wave PAW DFT in VASP 6.6.1, in r²SCAN, HSE06 and PBEsol, all on that one structure, with a cutoff of 450 eV, real-space projectors, Gaussian smearing of 0.05 eV, a shifted 2×2 mesh, and the Coulomb kernel cut off across the vacuum. The PAW files are Ga_d, As_GW, Si_GW, H and Cl_GW. Each energy is the difference of two self-consistent total energies, with and without the hole (ΔSCF). The hole is spherical and has no spin, and the rest of the core is frozen. The runs have no spin. The electron leaves the slab. Our own classical correction turns the thin slab, with a hole in every cell, into a thick solid with one hole. It treats the hole as a charge in a layered dielectric (after Komsa and Pasquarello, Phys. Rev. Lett. 110, 095505, 2013), whose permittivity is the slab's own answer to a field in r²SCAN. With a hole the bands' fillings are held, with few or no empty bands, so VASP's warnings of too few bands and of their order are expected. The energy is minimised until a step gains under 3 meV, or for at most 16 steps (twice, if those still gain over 30), in PBEsol from the ground state's orbitals, and then in each other functional from the last one's. That aims at the state which grows out of the ground state, though where the hole pulls an empty level down, electrons can drift into it. HSE06 took one point of that mesh, plus r²SCAN's change from there to the whole mesh. Charges are Bader's, from critic2, and count the hole's own. They're only a rough guide to a shift, since a hole makes its atom's basin swell, and the border between two atoms of one element moves easily. So a species' gain of Bader electrons overstates what the hole draws from the slab, most of all where its atom is bonded to the surface. A bond here is a distance within about 0.4 Å of the sum of two covalent radii. For H that is 0.3 Å, so a line's fragment may be named without an H that bridges to the surface.", "scale": "The calculation gives only differences, so each functional is made to match one measured line of each element, which no shift depends on: Si 2p3/2 at 107.1 eV in SiH4 gas (our estimate from the 107.3 eV that Ozaki et al., 2016 give for Si 2p, which we take for the doublet's centre); Cl 2p3/2 at 207.39 eV in HCl gas (as given by Beach, 1985); Ga 2p3/2 at 1116.4 eV from the Fermi level in gallium (as given by the X-Ray Data Booklet), with HSE06 made to match r²SCAN on GaMe3 gas instead; As 3d5/2 at 41.7 eV from the Fermi level in arsenic (as given by the X-Ray Data Booklet), with HSE06 made to match r²SCAN on AsH3 gas instead. ", "known_errors": "Our lab check was on bare and ended faces of Si, Ge, diamond and SiC, small organic molecules on Si and Ge, and bare III–V faces. r²SCAN missed 31 measured shifts between two lines of one element in one sample by 0.12 eV on average, or 25% of their mean size (HSE06 by 0.12 eV and PBEsol by 0.14 eV), and by 0.6 at most, and had the right sign in 24 of the 25 of 0.2 eV or more. It missed 6 distances between lines of unlike elements by 0.17 eV on average, or 0.06% (HSE06 by 0.16 eV and PBEsol by 0.24 eV), and by 0.3 at most. In a change of those from one species or surface to another it missed by 0.23 eV, or 25% of the changes' mean size. That met our own marks. It had no case like this one, with such a species on this sort of substrate, so these values' errors may be larger. The scale of Ga and As is set in a metallic crystal, and carries over to other materials less well. On such scales r²SCAN's binding energies of gases were off from measurements by -0.1 to +0.1 eV for Sn, -1.2 to -0.3 eV for Ti, -1.1 to -0.3 eV for Cr, +0.3 to +0.4 eV for Fe and +0.2 to +0.9 eV for Co (at most 0.3%), and no other element was tested. A distance between such a line and another element's has that error too, and shifts between like compounds should be surer. On the molecules by which we chose the PAW files, r²SCAN's shifts differed on average from those of all-electron PySCF, whose whole core relaxes, by 0.18 eV for Si (7%; 6 molecules; 0.11 eV in the final-state part alone), 0.09 eV for Cl (3%; 7 molecules; 0.03 eV in the final-state part alone), 0.04 eV for Ga (2%; 4 molecules; 0.29 eV in the final-state part alone) and 0.07 eV for As (3%; 3 molecules; 0.03 eV in the final-state part alone). In tests on a few insulators and semiconductors, a line moved by 0.03 eV on average and 0.16 at most with the holes twice as far apart, at the same coverage (21 holes, in PBEsol); by 0.03 eV on average and 0.10 at most with a thicker slab (9 holes, in PBEsol); by 0.01 eV on average and 0.08 at most with a finer k-mesh (15 holes, in PBEsol); by 0.03 eV on average and 0.13 at most with a cutoff of 600 eV and exact projectors (9 holes, in r²SCAN). Between our thin slabs of one compound, the distance of the substrate's own lines from each other varies by up to about 0.4 eV (0.7 in SrTiO₃). No shift of a surface species from a free molecule was checked against measurements, and such a one also has the error of the face's vacuum level. The lines are for this coverage, and include the field of the species in the other cells. In three PBEsol tests outside metals, a quarter of the coverage moved a line by 0.14 to 0.37 eV, or 14 to 27% of the species' change to the vacuum level. A line also depends on its structure: bonds 0.02 Å shorter moved one molecule's Hf 4f by 0.22 eV.", "substrate": {"about": "Its own lines are of a hole on one atom near the clean slab's middle, which is only 4 Å under its outermost atoms, moved by their initial-state shifts to the mean of that element's atoms there.", "binding_energy_eV": {"Ga 2p3/2": {"r²SCAN": 1121.82, "HSE06": 1121.84, "PBEsol": 1121.66}, "As 3d5/2": {"r²SCAN": 45.7, "HSE06": 45.74, "PBEsol": 45.76}}, "electronic_permittivity_in_the_slab's_middle_in_r²SCAN": 11.9, "change_of_the_vacuum_level_from_the_clean_face's_in_r²SCAN_eV": 0.28}, "lines": [{"line": "Si 2p3/2", "atom": "Si1", "which_is": "Si in Cl2HSi, bonded to H and 2 Cl, and to As of the surface", "atoms_like_it_with_itself": 1, "bond_lengths_ang": {"H": [1.48], "Cl": [2.03, 2.07], "surface As": [2.32]}, "height_over_the_clean_face's_outermost_heavy_atom_ang": 1.3, "binding_energy_eV": {"r²SCAN": 107.05, "HSE06": 107.1, "PBEsol": 106.84}, "shifts": [{"from": "free SiHCl3's Si bonded to H and 3 Cl", "eV": {"r²SCAN": -2.5, "HSE06": -2.51, "PBEsol": -2.54}, "initial-state_part_in_r²SCAN_eV": -0.21, "final-state_part_in_r²SCAN_eV": -2.29}], "in_r²SCAN": {"bader_charge_without_and_with_the_hole_e": [2.41, 1.49], "species'_gain_of_bader_electrons_with_the_hole": 0.89, "correction_for_the_hole's_images_already_included_eV": 2.34}}, {"line": "Cl 2p3/2", "atom": "Cl2", "which_is": "Cl, bonded to Ga of the surface", "atoms_like_it_with_itself": 1, "bond_lengths_ang": {"surface Ga": [2.18]}, "height_over_the_clean_face's_outermost_heavy_atom_ang": 1.6, "binding_energy_eV": {"r²SCAN": 202.87, "HSE06": 202.81, "PBEsol": 202.89}, "shifts": [{"from": "free SiHCl3's Cl bonded to Si", "eV": {"r²SCAN": -3.74, "HSE06": -3.78, "PBEsol": -3.7}, "initial-state_part_in_r²SCAN_eV": -1.48, "final-state_part_in_r²SCAN_eV": -2.26}], "in_r²SCAN": {"bader_charge_without_and_with_the_hole_e": [-0.61, 0.06], "species'_gain_of_bader_electrons_with_the_hole": 0.24, "correction_for_the_hole's_images_already_included_eV": 2.32}}, {"line": "Cl 2p3/2", "atom": "Cl3", "which_is": "Cl in Cl2HSi, bonded to Si", "atoms_like_it_with_itself": 2, "bond_lengths_ang": {"Si": [2.03]}, "height_over_the_clean_face's_outermost_heavy_atom_ang": 3.1, "binding_energy_eV": {"r²SCAN": 204.9, "HSE06": 204.86, "PBEsol": 204.81}, "shifts": [{"from": "free SiHCl3's Cl bonded to Si", "eV": {"r²SCAN": -1.7, "HSE06": -1.74, "PBEsol": -1.78}, "initial-state_part_in_r²SCAN_eV": 0.03, "final-state_part_in_r²SCAN_eV": -1.73}], "in_r²SCAN": {"bader_charge_without_and_with_the_hole_e": [-0.73, 0.02], "species'_gain_of_bader_electrons_with_the_hole": 0.47, "range_of_the_like_atoms'_initial-state_shifts_from_this_one_eV": [0.0, 0.28], "correction_for_the_hole's_images_already_included_eV": 2.6}}, {"line": "Ga 2p3/2", "atom": "Ga4", "which_is": "surface Ga bonded to 3 As, and to Cl of the species", "atoms_like_it_with_itself": 1, "bond_lengths_ang": {"As": [2.42, 2.45, 2.56], "species Cl": [2.18]}, "height_over_the_clean_face's_outermost_heavy_atom_ang": -0.2, "binding_energy_eV": {"r²SCAN": 1121.98, "HSE06": 1122.01, "PBEsol": 1121.81}, "shifts": [{"from": "the substrate's own line", "eV": {"r²SCAN": 0.16, "HSE06": 0.17, "PBEsol": 0.15}, "initial-state_part_in_r²SCAN_eV": -0.21, "final-state_part_in_r²SCAN_eV": 0.37}], "in_r²SCAN": {"bader_charge_without_and_with_the_hole_e": [0.95, 0.95], "correction_for_the_hole's_images_already_included_eV": 2.14}}, {"line": "As 3d5/2", "atom": "As5", "which_is": "surface As bonded to 3 Ga, and to Si of the species", "atoms_like_it_with_itself": 1, "bond_lengths_ang": {"Ga": [2.45, 2.48, 2.56], "species Si": [2.32]}, "height_over_the_clean_face's_outermost_heavy_atom_ang": -0.4, "binding_energy_eV": {"r²SCAN": 46.21, "HSE06": 46.27, "PBEsol": 46.22}, "shifts": [{"from": "the substrate's own line", "eV": {"r²SCAN": 0.52, "HSE06": 0.53, "PBEsol": 0.46}, "initial-state_part_in_r²SCAN_eV": 0.26, "final-state_part_in_r²SCAN_eV": 0.26}], "in_r²SCAN": {"bader_charge_without_and_with_the_hole_e": [-0.86, -0.94], "correction_for_the_hole's_images_already_included_eV": 2.15}}], "agreement_of_the_functionals": {"shifts_whose_sign_they_agree_on": 5, "shifts_whose_sign_they_disagree_on": 0, "their_mean_span": "0.06 eV, or 3% of the shifts' mean size"}, "clean_face's_top_atoms'_binding_energies_in_r²SCAN_eV": ["As bonded to 3 Ga, 0.0 Å deep: 45.49", "Ga bonded to 3 As, 0.7 Å deep: 1122.11"], "structure": {"about": "In Å, with z along the outward normal. The atoms with lines are numbered, and the rest of the species and the slab's nearest atoms follow.", "cell_ang": [[11.98, 0.0, 0.0], [0.0, 11.295, 0.0], [0.0, 0.0, 22.0]], "atoms": ["Si1 0.00 0.00 0.00", "Cl2 -2.24 -4.05 0.24", "Cl3 0.55 -0.89 1.74", "Ga4 -2.50 -2.86 -1.57", "As5 -0.31 -1.55 -1.70", "H 1.02 1.02 -0.35", "Cl -1.77 1.03 0.32", "As -4.31 -1.26 -1.31", "As -2.28 -4.30 -3.54", "Ga 1.90 -2.57 -2.02", "Ga -0.29 -0.03 -3.66", "Ga 1.72 3.15 -2.01", "Ga -2.25 3.10 -1.94", "As 1.74 1.32 -3.60"]}, "run_times": ["the ground state of a slab in VASP, in PBEsol and then r²SCAN, with its answer to a field (65 atoms): 615 s on 16 vCPUs (Intel Xeon).", "the ground state of a slab in VASP, in PBEsol and then r²SCAN and then HSE06 (65 atoms): 1,168 s on 16 vCPUs (AMD EPYC).", "a core hole of a slab in VASP, in PBEsol and then r²SCAN, 5 runs (65 atoms): 300 to 492 s each on 16 vCPUs (AMD EPYC, Intel Xeon).", "a core hole of a slab in VASP, in PBEsol and then r²SCAN and then HSE06, 5 runs (65 atoms): 653 to 837 s each on 16 vCPUs (AMD EPYC, Intel Xeon)."]}